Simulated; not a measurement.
{"formula": "Cu3S2F2", "space_group": "P2_1/c", "property": "magnetic ground state among collinear orders", "method": {"name": "r²SCAN", "program": "dft", "known_error": "On metals with no moment on V to Ni or in an f shell in our tests, it told rightly whether a magnet has a net moment or is an antiferromagnet in 4 of 7, gave moments to 7 of 18 that have no magnetic order, and made weak magnets' moments several times too large. Its competing phases and elements may have used any of our builds. Put on one zero, their energies agreed within 0.13 meV per atom in nine of ten, but about one magnetic run in fifty ended in another state."}, "notes": ["The moments are spins alone, and a site's is that within a sphere whose radius is about 0.4 of its atom's shortest bond.", "A label such as Cu1 counts that element's sites, in the structure's order.", "r²SCAN can give a metal moments that are too large, or that the real one lacks, and can choose the wrong order."], "caution": "Some of these results are doubtful; see the notes after them.", "structure": {"cell": {"a": 5.289, "b": 7.77, "c": 6.113, "beta": 120.34}, "sites": [["Cu", "2a", 0, 0, 0], ["Cu", "4e", 0.3434, 0.0821, 0.7012], ["S", "4e", 0.4019, 0.1562, 0.0774], ["F", "4e", 0.1408, 0.517, 0.8611]], "relaxed_in": "r²SCAN", "starting_structure": "a calculated one from the Alexandria database"}, "values": {"magnetic_order": "antiferromagnetic", "kind_of_order_is_decided_in_this_method": true, "net_moment_μB_per_formula_unit": 0.0, "site_moments_μB": {"Cu1": [0.48, -0.48], "Cu2": [0.09, -0.09], "S": [0.06, -0.06], "F": [0.05, -0.05]}, "list_of_orders": [{"order": "spins opposed in half of the Cu1–Cu1 pairs at 4.94 Å and none at 5.29 Å", "energy_meV_per_magnetic_atom": -12.8}, {"order": "the ground state's order (spins opposed in all of the Cu1–Cu1 pairs at 4.94 Å)", "energy_meV_per_magnetic_atom": -12.7}, {"order": "spins opposed in half of the Cu1–Cu1 pairs at 4.94 Å and all at 5.29 Å", "energy_meV_per_magnetic_atom": -6.4}, {"order": "spins opposed in all of the Cu1–Cu2 pairs at 3.07 Å, all at 3.77 Å, all of the Cu2–Cu2 pairs at 4.15 Å and all of the Cu1–Cu1 pairs at 4.94 Å", "energy_meV_per_magnetic_atom": -4.6}, {"order": "parallel spins", "energy_meV_per_magnetic_atom": 0}]}, "ground_state": {"method": "r²SCAN", "program": "dft", "energy_above_hull_meV_per_atom": 119}, "notes_on_the_results": {"notes": ["By their coarse meshes of k-points, the list's energies can be several meV off.", "Spins are opposed in all of the Cu1–Cu1 pairs at 4.94 Å and in all at 5.29 Å. The spins form alternating (1 0 −2) layers, 3.0 Å apart.", "This is the lowest state found from 14 collinear starts. The list's distances and energies, per magnetic atom, are from rougher runs with fewer k-points, on the structure relaxed from parallel spins. With the full k-points, and relaxed only where that promised a gain, this state lies 12.9 meV per magnetic atom below parallel spins. Relaxing this order promised next to no gain, so its structure is the one to which the parallel start relaxed. The order that is lowest in the list ends 0.9 meV per magnetic atom above this one. The list leaves out further states, from −4.5 up. The atoms that count as magnetic here are 1/3 of the Cu.", "The ground state's bands, in r²SCAN, touch or overlap only slightly, and that functional can close a real gap."]}}